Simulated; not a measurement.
{"formula": "Cr2AlC", "space_group": "R3m", "property": "surface energy and work function", "of": {"face": "(0 0 0 1)", "terminations": ["Cr, with C at 1.10 Å beneath it as cut", "Al, with Cr at 2.10 Å beneath it as cut"]}, "method": {"name": "r²SCAN on a slab", "program": "dft", "known_error": "In our r²SCAN tests on four faces of Fe and Ni, work functions were 0.25 to 1.0 eV too low, and Fe's mean surface energy matched measurement; other magnets' are untested."}, "notes": ["Those differ slightly, which adds to the error of any difference between the runs, and can by itself fail a check.", "The slab was started in the crystal's magnetic order, and no other was tried at the face.", "The surface stress is rough: in our test on one face of a metal, it went from 0.8 to 1.9 N/m with the mesh and the thickness.", "The moments are sizes, for each element's outermost atoms, however deep those lie. Each is within a sphere whose radius is about 0.4 of its atom's shortest bond, so a change in that bond at the face changes the value by that alone.", "The cut breaks 42.7 Cr–Al (2.66 to 2.69 Å) bonds per nm², for the two new faces together.", "The slab's two sides differ, so its energy and stress are their means, and any pair of numbers is in the order of the terminations.", "The slab is bare and stoichiometric. A learned potential (PET-OMat) chose its cut and starting positions, from which r²SCAN relaxed it, with its middle held. A reconstruction may have been missed, and no other thickness was tried.", "The remaining notes are on the crystal's structure and ground state.", "r²SCAN puts the magnetic metals Cr, Fe and Co too low in energy beside many of their compounds, so one that has been made can seem unstable, most of all where that element is among its competing phases.", "r²SCAN can give a metal moments that are too large, or that the real one lacks, and can choose the wrong order."], "caution": "The crystal's structure or ground state is in some doubt; see the notes after the results.", "structure": {"cell": {"a": 2.847, "c": 19.235}, "sites": [["Cr", "3a", 0, 0, 0], ["Cr", "3a", 0, 0, 0.2192], ["Al", "3a", 0, 0, 0.4424], ["C", "3a", 0, 0, 0.6099]], "relaxed_in": "r²SCAN", "starting_structure": "a calculated one from the Alexandria database", "slab": {"atoms": 16, "thickness_A": 12.8, "surface_cell": {"a": 2.84, "b": 4.94, "gamma": 90.0}}}, "values": {"mean_surface_energy_J_per_m2": 2.36, "work_function_eV": [5.17, 4.31], "mean_tensile_surface_stress_averaged_over_directions_N_per_m": 0.5, "outer_atoms_move_out_from_slab_middle_A": [{"Cr": 0.02}, {"Al": 0.02}], "moment_within_spheres_of_topmost_atoms_μB": [{"Cr": 2.07}, {"Cr": 1.3}], "their_moment_within_spheres_in_the_crystal_μB": [{"Cr": 1.31}, {"Cr": 1.28}]}, "ground_state": {"method": "r²SCAN", "program": "dft", "energy_above_hull_meV_per_atom": 18, "magnetic_order": "antiferromagnetic"}, "notes_on_the_results": {"notes": ["The remaining notes are on the crystal's structure and ground state.", "The crystal lies 18 meV per atom above another structure of this formula, one from the Materials Project in space group P6_3/mmc.", "In its magnetic order, a distortion strains the crystal by up to 0.8% and shifts atoms by up to 0.03 Å, which is averaged out in the structure that is given."]}, "run_times": {"this_property": ["The learned potential PET-OMat, first guess at the structure, which DFT may not use (8 atoms): 10 s on 4 vCPUs (AMD EPYC).", "The learned potential PET-OMat, screening and relaxations of candidate slabs, 4 runs (at most 96 atoms): from 54 s (1 face) to 2.6 min (12 faces) on 16 vCPUs, summing to 5.6 min.", "r²SCAN relaxation in a fixed cell, 3 runs (spin-polarised, cell with vacuum): from 42 s (16 atoms, 104 k-points, 7 steps) to 2.5 min (24 atoms, 78 k-points, 5 steps) on 16 vCPUs (AMD EPYC), summing to 5.3 min.", "r²SCAN single point, 5 runs (spin-polarised): from 26 s (16 atoms, 220 k-points, cell with vacuum) to 2.0 min (24 atoms, 180 k-points, cell with vacuum) on 16 vCPUs (AMD EPYC), summing to 4.2 min.", "r²SCAN single point (40 atoms, 90 k-points, spin-polarised, cell with vacuum): 16 min on 16 vCPUs (AMD EPYC).", "Together these used 8.2 vCPU-hours.", "These runs were for 3 cuts of its faces together."]}}